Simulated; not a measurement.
{"formula": "Ca2AgGa6", "space_group": "C2/m", "property": "relaxed structure and formation energy", "method": {"name": "r²SCAN", "program": "dft", "known_error": "On alloys and other crystals with few anions or none in our tests, it missed measured formation enthalpies by 0.05 eV per atom and volumes by 1.5% on average. Its competing phases and elements may have used any of our builds. Put on one zero, their energies agreed within 0.13 meV per atom in nine of ten, but about one magnetic run in fifty ended in another state."}, "notes": ["A learned potential took the relaxation's first steps, and DFT finished it. No distortion of lower symmetry was looked for, except any that an order of spins or orbitals brings, so the crystal may be unstable against one.", "The hull is built from a list of measured and predicted phases of these elements, in the same method. Most of those were relaxed by a learned potential and then loosely by DFT, which in a few left the potential's cell as it was.", "In our tests the cohesive energies of 22 transition metals missed by 0.4 eV per atom on average, and a compound carries its elements' errors in proportion.", "The states at the Fermi level are averaged over about 0.1 eV.", "A label such as Ga1 counts that element's sites, in the structure's order.", "The formation energy is relative to fcc Ca, fcc Ag and α-Ga.", "Our list of phases has no other structure of this formula, so none was compared."], "structure": {"cell": {"a": 10.223, "b": 5.915, "c": 6.173, "beta": 106.31}, "sites": [["Ca", "4i", 0.3526, 0, 0.1492], ["Ag", "2a", 0, 0, 0], ["Ga", "4i", 0.1197, 0, 0.6706], ["Ga", "8j", 0.1369, 0.2785, 0.3367]], "relaxed_in": "r²SCAN", "before_relaxation": {"source": "a calculated one from the Alexandria database", "space_group": "C2/m", "cell": {"a": 10.49, "b": 6.064, "c": 6.087, "beta": 105.69}, "sites": [["Ca", "4i", 0.3533, 0, 0.1531], ["Ag", "2a", 0, 0, 0], ["Ga", "4i", 0.1234, 0, 0.6694], ["Ga", "8j", 0.1349, 0.2797, 0.3372]]}}, "values": {"formation_energy_eV_per_atom": -0.358, "energy_above_hull_meV_per_atom": 88, "cohesive_energy_eV_per_atom": 3.03, "band_gap_eV": 0.0, "states_at_fermi_level_per_eV_per_atom": 0.27, "unenhanced_sommerfeld_coefficient_mJ_per_K2_per_mol_of_atoms": 0.64, "density_g_per_cm3": 5.62, "volume_Å3_per_atom": 19.9, "magnetic_order": "none", "dimensions_of_bonding": 3, "is_polar": false, "nearest_neighbours_Å": {"Ga–Ga": 2.62, "Ag–Ga": 2.65, "Ca–Ga": 3.1}, "neighbours": {"Ca": "11 Ga at 3.10 to 3.41 Å, 3 Ag (1 at 3.46 and 2 at 3.56 Å) and 2 Ca at 3.79 Å", "Ag": "6 Ga (2 at 2.65 and 4 at 2.71 Å) and 6 Ca (2 at 3.46 and 4 at 3.56 Å)", "Ga1": "1 Ag at 2.65 Å, 7 Ga at 2.68 to 3.09 Å and 3 Ca (2 at 3.14 and 1 at 3.23 Å)", "Ga2": "6 Ga at 2.62 to 3.30 Å, 1 Ag at 2.71 Å and 4 Ca at 3.10 to 3.41 Å"}, "lowest_mixture_of_other_formulas": [{"formula": "Ca3Ag3Ga8", "space_group": "Immm", "share_of_atoms": 0.518, "formation_energy_eV_per_atom": -0.429, "structure_is_from": "OQMD"}, {"formula": "CaGa4", "space_group": "I4/mmm", "share_of_atoms": 0.37, "formation_energy_eV_per_atom": -0.422, "structure_is_from": "the Materials Project"}, {"formula": "CaGa2", "space_group": "P6_3/mmc", "share_of_atoms": 0.111, "formation_energy_eV_per_atom": -0.601, "structure_is_from": "the Materials Project"}], "energy_above_that_mixture_meV_per_atom": 88}, "notes_on_the_results": {"notes": ["No moments survive from a start with parallel spins."]}, "run_times": {"relaxation_and_ground_state": ["The learned potential PET-MAD, first guess at the structure, which DFT may not use (9 atoms): 13 s on 4 vCPUs (AMD EPYC).", "r²SCAN single point, 3 runs (9 atoms): from 7 s (180 k-points, light settings) to 10 s (180 k-points, spin-polarised, light settings) on 4 vCPUs (AMD EPYC), summing to 26 s.", "r²SCAN single point (9 atoms, 540 k-points): 20 s on 16 vCPUs (Intel Xeon).", "r²SCAN relaxation, 2 runs (9 atoms): 10 s (245 k-points, 8 steps) and 25 s (540 k-points, 5 steps) on 16 vCPUs.", "r²SCAN single point with band energies (9 atoms, 297 k-points, bands at 334 k-points): 31 s on 16 vCPUs (Intel Xeon).", "Together these used 26 vCPU-minutes."]}}